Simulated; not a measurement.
{"formula": "SiC", "space_group": "R3m", "property": "point defect", "of": {"defect": "P on Si's site", "site": ["Si", "3a", 0, 0, 0.4584]}, "method": {"name": "r²SCAN supercell at one k-point, searched from several starting structures in PBEsol, corrected for its size, and set against HSE06's band edges", "program": "VASP 6.6.1, with our DFT code for the band edges and the permittivity, and pydefect 0.10.1 for the correction"}, "notes": ["The remaining notes are on the crystal's structure and ground state.", "The gap in r²SCAN is typically 20 to 30% too narrow, by our tests."], "caution": "Some of these results are doubtful; see the notes after them.", "structure": {"cell": {"a": 3.079, "c": 60.41}, "sites": [["Si", "3a", 0, 0, 0], ["Si", "3a", 0, 0, 0.0834], ["Si", "3a", 0, 0, 0.2083], ["Si", "3a", 0, 0, 0.2917], ["Si", "3a", 0, 0, 0.4584], ["Si", "3a", 0, 0, 0.5833], ["Si", "3a", 0, 0, 0.7084], ["Si", "3a", 0, 0, 0.8333], ["C", "3a", 0, 0, 0.0312], ["C", "3a", 0, 0, 0.1146], ["C", "3a", 0, 0, 0.2395], ["C", "3a", 0, 0, 0.3229], ["C", "3a", 0, 0, 0.4896], ["C", "3a", 0, 0, 0.6147], ["C", "3a", 0, 0, 0.7397], ["C", "3a", 0, 0, 0.8646]], "relaxed_in": "r²SCAN", "starting_structure": "a measured one from the Crystallography Open Database"}, "values": {"host_band_gap_eV": 2.61, "stable_charges": [1, 0], "transition_levels": [{"charges": "+1/0", "above_valence_band_eV": 2.54, "below_conduction_band_eV": 0.06, "kind": "shallow donor"}], "formation_energy_with_fermi_level_at_valence_band_top_eV": {"+1": -1.4, "0": 1.14}, "formation_energy_with_fermi_level_in_mid_gap_eV": -0.1, "growth_for_these_energies": {"favours_the_defect": "most", "chemical_potentials_from_elements_at_0_K_eV": {"P": 0.0, "Si": -0.6}, "in_equilibrium_with": ["elemental C", "elemental P"]}}, "measured": ["Measured on SiC (6H, P63mc): defect level below the conduction band 110 meV (for P, donor, cubic site).", "Measured on SiC (4H, P63mc): defect level below the conduction band 93 meV (for P, 300 K, donor, cubic site).", "Measured on SiC (4H, P63mc): defect level below the conduction band 120 meV (for P, donor, cubic site).", "Measured on SiC (4H, P63mc): defect level below the conduction band 60 meV, or 0.06 eV (for P, donor, hexagonal Si site).", "Measured on SiC (6H, P63mc): defect level below the conduction band 91.5 meV (for P, donor, one of three levels)."], "ground_state": {"method": "r²SCAN", "program": "our DFT code", "energy_above_hull_meV_per_atom": 0, "magnetic_order": "none"}, "notes_on_the_results": {"notes": ["Charges from +1 to −1 were calculated, in a supercell of 144 atoms whose images lie 9.2 Å apart. There, at one mean-value k-point, away from Γ, VASP relaxed twelve defect structures with PBEsol, and then, with r²SCAN, the best at each charge that the defect held. A relaxation stops, often at its first step in the second functional, once it is predicted to gain under 4 meV more in the first or 8 meV in the second, and that gain is counted. One that runs out of steps may have up to 50 meV left. The size correction (after Kumagai and Oba) uses a static permittivity of 9.8 to 10.1 by axis. Of three sites it is on the one that is lowest at a charge of +1, by 0.02 and 0.07 eV in PBEsol. Its other charges were started only there, and on another site its levels may differ. Of the eight sites that Si has, only three were calculated.", "Aligned by the mean electrostatic potential, HSE06's valence-band top lies 0.49 eV below r²SCAN's, and its conduction-band bottom 0.02 eV above r²SCAN's, whose gap is 2.10 eV with the supercell's settings. Unless it is said below, a deep level stays put while those edges move, so its depth changes by that edge's shift.", "The level (+1/0) is shallow: no deeper state of its electron was found by a search that began in PBEsol, and a hydrogen-like model with a calculated band mass of 0.47 free-electron masses binds it by roughly 0.065 eV.", "At a charge of +1, it has 4 C at 1.82 Å, where Si had 4 C at 1.89 Å.", "At a charge of −1 the extra electrons spread widely from each of the search's usual starting structures that settled in PBEsol, whose conduction band lies too low. So four distorted starting structures were relaxed again at a k-point where that band lies 0.54 eV higher. None gave a settled structure with those electrons localised in the gap. A DX centre isn't ruled out.", "With the Fermi level less than 1.40 eV above the valence-band top its energy is below zero, so it would form until it had pushed the Fermi level back.", "Only the nearest neighbours are listed, so longer bonds may be left out. HSE06 often makes so wide a gap too narrow, by a few tenths of an eV or, in the widest, by over 2 eV, so levels may lie further from one edge or both than is given, and one just inside the true gap may be missed. The edges' error also passes into the formation energies of charged states, and of those with a shallow or localised carrier."], "on_the_method": {"known_error": "Twenty donors' levels were 0.15 eV from measured ones on average, but the seven deeper than 0.1 eV were 0.4 off and the worst 1.4; formation energies were 0.5 eV off for Schottky and Frenkel pairs, nearly all in halides, and a like calculation of neutral oxygen vacancies was 0.8 eV off."}}, "run_times": {"this_property": ["Our DFT code, r²SCAN single point (16 atoms, 64 k-points): 6 s on 4 vCPUs (Intel Xeon 6975P-C).", "Our DFT code, HSE06 single point with band energies (16 atoms, 64 k-points, bands at 1 k-point): 32 s on 16 vCPUs (Intel Xeon).", "Our DFT code, r²SCAN single point with band energies (16 atoms, 121 k-points, bands at 4 k-points): 5 s on 4 vCPUs (AMD EPYC 9R45).", "Our DFT code, r²SCAN DFPT Γ-point phonons, permittivity and Born charges with their ground state (16 atoms, 64 k-points, further k-points of its own for the field's response): 25 s on 16 vCPUs (AMD EPYC).", "pydefect, finite-size charge corrections, 11 runs: 2 to 3 s each on 4 vCPUs (AMD EPYC), summing to 30 s.", "Its runs, timed or not, include those on the perfect crystal, and any on an element, but not those behind its hull of competing phases."]}}